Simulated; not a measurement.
{"formula": "CeZn11", "space_group": "I4_1/amd", "property": "a calculation that gave no result", "of": {"calculation": "a core-hole calculation", "settings": {"element": "Ce"}}, "method": {"name": "a core-hole calculation in r²SCAN, for the crystal as relaxed in r²SCAN", "program": "VASP 6.6.1"}, "notes": ["The remaining notes are on the crystal's structure and ground state.", "r²SCAN leaves the 4f electron of trivalent Ce at the Fermi level, which can make an insulator a metal. A partly filled 4f shell has several states in r²SCAN, and a calculation can end in one that is up to 0.1 eV per atom above the lowest.", "r²SCAN can give a metal moments that are too large, or that the real one lacks, and can choose the wrong order."], "caution": "The crystal's structure or ground state is in some doubt; see the notes after the results.", "structure": {"origin_choice": 2, "cell": {"a": 10.504, "c": 6.777}, "sites": [["Ce", "4a", 0, 0.75, 0.125], ["Zn", "4b", 0, 0.25, 0.375], ["Zn", "8d", 0, 0, 0.5], ["Zn", "32i", 0.1223, 0.0445, 0.1786]], "relaxed_in": "r²SCAN", "starting_structure": "a measured one from the Crystallography Open Database"}, "ground_state": {"method": "r²SCAN", "program": "our DFT code", "energy_above_hull_meV_per_atom": 0, "magnetic_order": "antiferromagnetic"}, "notes_on_the_results": {"notes": ["The electrons did not reach self-consistency.", "The remaining notes are on the crystal's structure and ground state.", "Learned potentials relaxed some other structures of this formula and put them higher, and DFT didn't calculate them, so one may still be lower."]}, "run_times": {"this_calculation": ["VASP, r²SCAN ground state with its core levels (48 atoms, 128 k-points, spin-polarised): 3.1 h on 16 vCPUs (AMD EPYC).", "VASP, r²SCAN ΔSCF core-level binding energy from a ground state and a core-hole run, with its SCF unconverged (48 atoms, 36 k-points, spin-polarised): 9.8 h on 16 vCPUs (AMD EPYC).", "Together these used 206 vCPU-hours."]}}